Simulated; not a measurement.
{"formula": "ZrAgAu", "space_group": "P-6m2", "property": "relaxed structure and formation energy", "method": {"name": "r²SCAN", "program": "our DFT code", "known_error": "On alloys and other crystals with few anions or none in our tests, it missed measured formation enthalpies by 0.05 eV per atom and volumes by 1.5% on average. Its competing phases and elements may have used any of our builds. Put on one zero, their energies agreed within 0.13 meV per atom in nine of ten, but about one magnetic run in fifty ended in another state."}, "notes": ["A learned potential took the relaxation's first steps, and DFT finished it. No distortion of lower symmetry was looked for, except any that an order of spins or orbitals brings, so the crystal may be unstable against one.", "The values with spin–orbit coupling rest on a further run, with no atom moved. All the others leave it out. In our tests on six compounds, our DFT code and VASP differed by 0.01 eV per atom on average in the coupling's effect on the formation energy.", "The hull is built from a list of measured and predicted phases of these elements, in the same method. Most of those were relaxed by a learned potential and then loosely by DFT, which in a few left the potential's cell as it was.", "In our tests the cohesive energies of 22 transition metals missed by 0.4 eV per atom on average, and a compound carries its elements' errors in proportion.", "The states at the Fermi level are averaged over about 0.1 eV.", "The formation energy is relative to ω-Zr (lower in r²SCAN than its usual form), fcc Ag and fcc Au.", "Our list of phases has no other structure of this formula, so none was compared."], "structure": {"cell": {"a": 4.724, "c": 2.874}, "sites": [["Zr", "1a", 0, 0, 0], ["Ag", "1d", "1/3", "2/3", 0.5], ["Au", "1f", "2/3", "1/3", 0.5]], "relaxed_in": "r²SCAN", "before_relaxation": {"source": "a calculated one from the Alexandria database", "space_group": "P-6m2", "cell": {"a": 4.765, "c": 2.893}, "sites": [["Zr", "1a", 0, 0, 0], ["Ag", "1d", "1/3", "2/3", 0.5], ["Au", "1f", "2/3", "1/3", 0.5]]}}, "values": {"formation_energy_eV_per_atom": -0.334, "energy_above_hull_meV_per_atom": 65, "cohesive_energy_eV_per_atom": 4.33, "band_gap_eV": 0.0, "states_at_fermi_level_per_eV_per_atom": 0.64, "unenhanced_sommerfeld_coefficient_mJ_per_K2_per_mol_of_atoms": 1.51, "density_g_per_cm3": 11.84, "volume_Å3_per_atom": 18.51, "magnetic_order": "none", "formation_energy_with_spin_orbit_eV_per_atom": -0.356, "band_gap_with_spin_orbit_eV": 0.0, "states_at_fermi_level_with_spin_orbit_per_eV_per_atom": 0.65, "dimensions_of_bonding": 3, "is_polar": false, "nearest_neighbours_Å": {"Ag–Au": 2.73, "Zr–Zr": 2.87}, "neighbours": {"Zr": "2 Zr at 2.87 Å, 6 Ag at 3.08 Å and 6 Au at 3.08 Å", "Ag": "3 Au at 2.73 Å, 2 Ag at 2.87 Å and 6 Zr at 3.08 Å", "Au": "3 Ag at 2.73 Å, 2 Au at 2.87 Å and 6 Zr at 3.08 Å"}, "lowest_mixture_of_other_formulas": [{"formula": "ZrAu", "space_group": "P4/nmm", "share_of_atoms": 0.667, "formation_energy_eV_per_atom": -0.599, "structure_is_by_analogy": true}, {"formula": "Ag", "share_of_atoms": 0.333}], "energy_above_that_mixture_meV_per_atom": 65}, "notes_on_the_results": {"notes": ["No lower state came from starting with parallel or opposed spins."]}, "run_times": {"relaxation_and_ground_state": ["The learned potential PET-MAD, first guess at the structure, which DFT may not use (3 atoms): 10 s on 4 vCPUs (AMD EPYC).", "Our DFT code, r²SCAN single point, 8 runs: from 6 s (3 atoms, 768 k-points, light settings) to 80 s (6 atoms, 384 k-points, spin-polarised, light settings) on 4 vCPUs (Intel Xeon), summing to 3.0 min.", "Our DFT code, r²SCAN relaxation (3 atoms, 832 k-points, 8 steps): 22 s on 4 vCPUs (Intel Xeon).", "Our DFT code, r²SCAN relaxation (3 atoms, 4,508 k-points, 5 steps): 6 s on 16 vCPUs (AMD EPYC).", "Our DFT code, r²SCAN single point with band energies (3 atoms, 1,134 k-points, bands at 306 k-points): 17 s on 4 vCPUs (Intel Xeon).", "Our DFT code, r²SCAN single point with density of states (3 atoms, 2,880 k-points): 20 s on 4 vCPUs (Intel Xeon).", "Our DFT code, r²SCAN+SOC single point with density of states (3 atoms, 2,880 k-points): 13 s on 16 vCPUs (Intel Xeon).", "Together these used 21 vCPU-minutes."]}}